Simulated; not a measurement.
{"material": "amorphous Si₃₅Zr₁₅Te₅₀ oxide", "nominal_atomic_percent": {"O": 66.67, "Si": 11.67, "Te": 16.67, "Zr": 5.0}, "how_its_cells_were_made": "The learned potential PET-MAD-S 1.6 cooled 6 melts of about 101 atoms (starting temperature 3600 to 4100 K) at 80 to 90 K/ps, with its pressure corrected to DFT's, to 45% of their starting temperature, and then to 300 K in a few ps. VASP, in r²SCAN+rVV10 without spin, then relaxed each glass's atoms and volume at 0 K. Springs kept the hot anions from pairing. So fast a quench leaves more disorder than a real glass has, and the composition may really crystallise or unmix.", "cell": "Number 3 of 6. One cell's values scatter about the glass's.", "atoms_in_the_cell": {"O": 68, "Si": 12, "Te": 17, "Zr": 5}, "structure": {"method": "A learned potential's quench, last relaxed in r²SCAN+rVV10 by our DFT code.", "cubic_cell_side_angstrom": 11.455, "positions_angstrom": {"O": [[9.95, 3.33, 9.99], [9.49, 4.96, 3.22], [5.9, 9.35, 3.46], [1.73, 3.46, 10.88], [9.05, 8.15, 3.82], [9.11, 8.25, 0.41], [10.89, 2.07, 3.09], [6.83, 4.7, 3.88], [2.95, 0.61, 6.68], [9.02, 1.92, 7.61], [4.94, 3.6, 2.25], [4.77, 10.5, 8.14], [9.66, 1.86, 0.78], [9.51, 8.5, 8.92], [4.56, 0.45, 10.61], [2.07, 0.19, 8.99], [2.52, 5.92, 7.62], [11.41, 10.1, 10.69], [4.49, 4.84, 8.6], [1.28, 0.24, 3.27], [1.15, 8.79, 4.01], [8.86, 2.99, 5.1], [5.13, 1.61, 6.53], [7.12, 3.88, 6.8], [2.1, 8.42, 6.66], [6.05, 7.98, 1.26], [2.22, 5.34, 1.36], [7.98, 9.96, 1.91], [0.65, 7.39, 0.4], [0.73, 4.3, 3.36], [10.69, 10.44, 3.75], [6.4, 2.21, 4.27], [11.28, 4.13, 0.9], [10.09, 5.98, 10.55], [3.73, 2.76, 9.26], [1.48, 2.91, 7.71], [3.69, 1.58, 4.0], [9.16, 5.07, 8.2], [3.64, 8.15, 2.65], [4.76, 9.22, 10.27], [2.8, 10.33, 4.66], [8.74, 0.8, 10.01], [0.87, 7.95, 9.14], [6.03, 2.12, 8.83], [5.57, 8.77, 6.71], [7.92, 10.53, 4.81], [2.62, 5.99, 10.22], [0.41, 2.04, 5.66], [4.46, 7.55, 8.57], [8.21, 8.45, 6.61], [6.89, 8.95, 8.91], [4.79, 6.21, 6.25], [2.1, 6.38, 4.59], [7.01, 6.37, 7.58], [8.61, 10.73, 7.84], [2.02, 2.71, 1.81], [5.3, 3.53, 11.09], [2.55, 10.31, 11.33], [2.39, 3.46, 5.19], [0.24, 4.76, 6.05], [0.3, 5.02, 8.83], [8.64, 0.76, 3.0], [10.93, 0.43, 8.54], [8.51, 4.43, 0.75], [6.83, 4.42, 9.35], [6.57, 1.52, 1.14], [0.56, 10.77, 5.86], [4.72, 10.24, 1.27]], "Si": [[5.26, 9.02, 8.63], [1.02, 10.46, 4.3], [8.27, 9.14, 8.12], [5.36, 3.52, 9.4], [1.16, 3.4, 6.2], [7.56, 4.91, 8.01], [5.0, 8.89, 2.16], [10.26, 4.82, 9.38], [4.18, 6.21, 7.76], [1.46, 3.93, 0.93], [4.22, 10.42, 11.16], [9.32, 0.58, 8.53]], "Te": [[7.58, 2.1, 6.31], [8.29, 3.48, 3.32], [0.32, 5.74, 4.37], [4.27, 0.32, 5.31], [2.9, 8.27, 4.7], [7.93, 8.02, 1.86], [1.21, 0.02, 10.67], [0.98, 7.15, 7.49], [5.16, 3.63, 4.11], [9.53, 9.47, 5.03], [6.48, 7.34, 6.01], [8.47, 2.51, 10.95], [10.34, 0.59, 2.16], [2.47, 6.93, 0.33], [4.86, 2.13, 0.84], [7.03, 11.08, 3.16], [9.99, 5.46, 1.17]], "Zr": [[10.69, 8.2, 10.49], [0.95, 0.7, 7.18], [2.28, 4.23, 9.18], [4.37, 0.95, 8.44], [1.53, 2.25, 3.67]]}}, "density": {"method": "The volume that VASP's r²SCAN+rVV10 gave after the learned potential's quench.", "known_error": "It was 4% from the measured density (root mean square) in 45 oxide glasses and dense films.", "g_per_cm3": 4.48}, "thermal_conductivity": {"method": "Calculated by the harmonic theory of Allen and Feldman, in r²SCAN+rVV10 without spin, by our plane-wave PAW DFT code. That relaxed the cell's atoms again at its volume, to 0.003 eV/Å, and found its force constants by perturbation theory, at 500 eV and Γ. They were interpolated to 4×4×4 wavevectors, with the long-ranged forces of the Born charges. A mode's diffusivity sums its couplings to the others by the heat flux, and we gave that sum's delta function a Gaussian's standard deviation of 1.1 meV, which is four spacings of the lower half of the modes. The modes have Bose–Einstein statistics, and the structure is frozen at every temperature. Anharmonicity, the long free paths of sound waves, any electrons' heat and a film's interfaces are left out.", "known_error": "It usually reads low, and it failed its check on films. For about 55 bulk oxide glasses at room temperature, it gave a median 0.8 of the measured value, and 0.65 to 1.1 for eight in ten. About a quarter of those were measured as diffusivities, which we multiplied by our own heat capacities. For 19 oxide and nitride films the median was 0.8 too, but that range was 0.5 to 1.6, and it predicted the changes between one laboratory's films no better than assuming none. In–Zn and In–Ga–Zn oxides read 0.45 to 0.75, and no oxide of Hf or Zr could be checked. Other temperatures are nearly unchecked, and the cold values can be much lower still, as Si₃N₄'s was at 100 K.", "at_300_k_w_per_m_k": 0.53, "along_x_y_and_z_at_300_k_w_per_m_k": [0.546, 0.496, 0.547], "by_temperature_w_per_m_k": {"100 K": 0.294, "150 K": 0.389, "200 K": 0.452, "250 K": 0.497, "300 K": 0.53, "400 K": 0.574, "500 K": 0.6, "600 K": 0.616}}, "dielectric_response": {"method": "Perturbation theory in r²SCAN+rVV10 by our DFT code, on a shifted 2×2×2 mesh, with the ions' part from the harmonic modes at Γ. One soft mode can dominate that part in a cell.", "known_error": "These weren't themselves checked against measurements. In 356 oxide cells both constants were a median 2% above those of a method in VASP, whose static constant erred by about 25% against measured oxides. That one was 1.6 to 1.8 times too high for five of nine films with much La or Zr, and only 0.4 to 0.6 of the four highest measured constants, those of Nb₂O₅, SrTa₂O₆, LaLuO₃ and a bismuth borate.", "electronic_dielectric_constant": 3.69, "static_dielectric_constant": 14.9, "mean_born_charges_e": {"O": -2.04, "Si": 3.66, "Te": 4.02, "Zr": 5.26}}, "run_times": ["r²SCAN+rVV10 relaxation, perturbation theory with a field and Allen–Feldman sums in our DFT code (102 atoms): 655 s on 16 vCPUs (AMD EPYC)."]}